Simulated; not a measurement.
{"formula": "KErP4O12", "space_group": "P2_1", "property": "effective masses", "method": {"name": "r²SCAN without spin–orbit coupling or phonons, as the bare bands' conductivity masses, averaged over each edge's carriers at 300 K", "program": "Our DFT code and BoltzTraP2 26.3.1"}, "notes": ["A carrier's mass is the harmonic mean over directions.", "The distance to the next band is the least at one k-point, among the states within 0.1 eV of the edge.", "Real 4f levels, which are left out, can lie within the gap, and then take the place of a band edge.", "Coordinates of k are in the reciprocal axes of the conventional cell.", "The remaining notes are on the crystal's structure and ground state.", "Er is calculated as trivalent, with its 4f electrons held in the core, so their moment and levels are left out. Its PAW file is pslibrary's, regenerated with an added f projector that was set by agreement with VASP.", "The gap in r²SCAN is usually too narrow, but the 4f levels that are left out, above all Pr's and Tb's, can really lie inside a wide gap, and make the real one narrower still."], "caution": "Some of these results are doubtful; see the notes after them.", "structure": {"cell": {"a": 7.218, "b": 8.259, "c": 7.816, "beta": 91.58}, "sites": [["K", "2a", 0.2336, -0.0115, 0.2805], ["Er", "2a", 0.2623, 0.3031, 0.7569], ["P", "2a", 0.0627, 0.9281, 0.9062], ["P", "2a", 0.1135, 0.5551, 0.4019], ["P", "2a", 0.4024, 0.7189, 0.9047], ["P", "2a", 0.5036, 0.9549, 0.6197], ["O", "2a", 0.0216, 0.7103, 0.3542], ["O", "2a", 0.0341, 0.413, 0.28], ["O", "2a", 0.0776, 0.4008, 0.9606], ["O", "2a", 0.111, 0.4989, 0.5822], ["O", "2a", 0.1786, 0.0759, 0.9281], ["O", "2a", 0.1895, 0.7703, 0.8967], ["O", "2a", 0.3343, 0.0579, 0.6159], ["O", "2a", 0.3219, 0.5684, 0.3412], ["O", "2a", 0.4124, 0.5552, 0.8274], ["O", "2a", 0.4795, 0.7475, 0.0808], ["O", "2a", 0.4634, 0.3545, 0.5351], ["O", "2a", 0.4897, 0.344, 0.2139]], "relaxed_in": "r²SCAN", "starting_structure": "a measured one from the Crystallography Open Database"}, "values": {"electron_mass_mₑ": 0.53, "electron_masses_by_direction_mₑ": {"at 9° from the normal to the bc plane": 0.51, "along b": 0.54, "at 9° from c": 0.56}, "electron_density_of_states_mass_mₑ": 0.53, "effective_density_of_conduction_states_at_300_K_per_cm3": 9.6e+18, "conduction_bottom_at": "Γ", "distance_to_the_next_conduction_band_eV": 0.87, "hole_mass_mₑ": 5.3, "hole_masses_by_direction_mₑ": {"along b": 2.7, "at 19° from [10−1]": 6.4, "at 23° from the normal to the bc plane": 25}, "hole_density_of_states_mass_mₑ": 7.3, "effective_density_of_valence_states_at_300_K_per_cm3": 5e+20, "valence_top_at": "zone-boundary point k = (0.5, 0, −0.5)", "distance_to_the_next_valence_band_eV": 0.01}, "ground_state": {"method": "r²SCAN", "program": "our DFT code", "energy_above_hull_meV_per_atom": 5, "magnetic_order_without_4f_moments": "none"}, "notes_on_the_results": {"notes": ["The remaining notes are on the crystal's structure and ground state.", "Its volume ends 5% smaller than in the measured structure from which it began, which is beyond the usual error.", "The crystal lies 5 meV per atom above another structure of this formula, a measured one (COD 1529787) in space group P2_1/c."], "on_the_method": {"known_error": "We have no test on bands as narrow as its holes', whose masses depend strongly on the functional, and whose real carriers often hop as small polarons."}}, "run_times": {"this_property": ["Our DFT code, r²SCAN single point with band energies, 5 runs (36 atoms, 24 k-points): from 22 s (bands at 40 k-points) to 1.9 min (bands at 255 k-points) on 16 vCPUs (AMD EPYC), summing to 6.5 min.", "Our DFT code, r²SCAN single point with band energies (36 atoms, 24 k-points, bands at 1 k-point): 25 s on 4 vCPUs (AMD EPYC).", "BoltzTraP2, band interpolation and Boltzmann transport (36 atoms, 6 bands, 512 irreducible k-points): 4 s on 4 vCPUs (AMD EPYC).", "Together these used 1.8 vCPU-hours."]}}